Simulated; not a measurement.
{"formula": "Hf3Mn2Au", "space_group": "P4/mmm", "property": "magnetic ground state among collinear orders", "method": {"name": "r²SCAN", "program": "dft", "known_error": "On metals of V to Ni other than oxides and halides in our tests, it told rightly whether a magnet has a net moment or is an antiferromagnet in 82 of 96, made strong magnets' net moments 14% too large on average, and gave moments to 13 of 22 that have no magnetic order. Its competing phases and elements may have used any of our builds. Put on one zero, their energies agreed within 0.13 meV per atom in nine of ten, but about one magnetic run in fifty ended in another state."}, "notes": ["The moments are spins alone, and a site's is that within a sphere whose radius is about 0.4 of its atom's shortest bond.", "A label such as Hf1 counts that element's sites, in the structure's order.", "The values with spin–orbit coupling rest on a further run, with no atom moved and the spins started along c. All the others leave it out.", "Plain r²SCAN's moments in the antiferromagnetic metals that we tested were about right where the measured ones are large, but 1 to 2 μB too high where those are about 2 μB or less. Plain r²SCAN also gives moments, small or large, to many metals that have no magnetic order.", "r²SCAN's large moments on Mn made several metals' volumes over 5% too large in our tests."], "caution": "Some of these results are doubtful; see the notes after them.", "structure": {"cell": {"a": 3.243, "c": 10.38}, "sites": [["Hf", "1a", 0, 0, 0], ["Hf", "2g", 0, 0, 0.3214], ["Mn", "2h", 0.5, 0.5, 0.1621], ["Au", "1d", 0.5, 0.5, 0.5]], "relaxed_in": "r²SCAN", "starting_structure": "a calculated one from the Alexandria database"}, "values": {"magnetic_order": "antiferromagnetic", "kind_of_order_is_decided_in_this_method": true, "net_moment_μB_per_formula_unit": 0.0, "site_moments_μB": {"Hf1": [0.52, -0.52], "Hf2": [0.38, -0.38], "Mn": [3.16, -3.16]}, "with_spin_orbit": {"sizes_of_spin_moments_μB": {"Hf": {"from": 0.38, "to": 0.53}, "Mn": 3.15}}, "without_it_on_the_same_k_points": {"sizes_of_spin_moments_μB": {"Hf": {"from": 0.38, "to": 0.53}, "Mn": 3.14}}, "list_of_orders": [{"order": "the ground state's order (spins opposed in none of the Mn–Mn pairs at 3.24 Å, none at 3.36 Å and all at 7.01 Å)", "energy_meV_per_magnetic_atom": -9.8}, {"order": "parallel spins on Mn with Hf1 opposed", "energy_meV_per_magnetic_atom": 0}, {"order": "spins opposed in none of the Mn–Mn pairs at 3.24 Å, all at 3.36 Å and all at 7.01 Å", "energy_meV_per_magnetic_atom": 23}, {"order": "spins opposed in half of the Mn–Mn pairs at 3.24 Å, all at 3.36 Å and none at 7.01 Å", "energy_meV_per_magnetic_atom": 281}, {"order": "spins opposed in all of the Mn–Mn pairs at 3.24 Å, none at 3.36 Å and all at 7.01 Å", "energy_meV_per_magnetic_atom": 380}]}, "ground_state": {"method": "r²SCAN", "program": "dft", "energy_above_hull_meV_per_atom": 130}, "notes_on_the_results": {"notes": ["By their coarse meshes of k-points, the list's energies can be several meV off.", "Spins are parallel out to 6.49 Å, and opposed in all of the Mn–Mn pairs at 7.01 Å and in none at 7.25 Å. The spins form (001) layers 3.4 to 7.0 Å apart, two up and two down.", "This is the lowest state found from 21 collinear starts. The list's distances and energies, per Mn, are from rougher runs with fewer k-points, on one structure close to the final one. With the two compared states relaxed and with the full k-points, this state lies 6.4 meV per Mn below the state whose large Mn spins are parallel. The list leaves out further states, from +405 up."]}}